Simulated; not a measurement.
{"formula": "NaBa3TaS6", "space_group": "R-3c", "property": "electric field gradients and quadrupole couplings", "method": {"name": "r²SCAN+rVV10", "program": "dft", "known_error": "In our tests on 74 crystals, 83 quadrupole couplings of various elements lay typically 10% from the measured ones, and within 25% four times in five, though small ones can be far off."}, "notes": ["The gradients are for atoms at rest. Vzz is the tensor's principal value of largest size. A coupling is the size of eQVzz/h, for the isotope's tabulated quadrupole moment Q (Stone, IAEA, INDC(NDS)-0833, 2021).", "Spin–orbit coupling is left out, which can move the gradients at and beside Ta. In our tests it moved some heavy elements' by next to nothing, and Bi's in Bi₂Se₃ by over half.", "The remaining notes are on the crystal's structure and ground state.", "The gap in r²SCAN+rVV10 is typically 20 to 30% too narrow, by our tests.", "With spin–orbit coupling a gap in r²SCAN+rVV10 is usually too narrow, so it needn't be nearer the real one than the gap without."], "values": {"sites": {"Na": {"Vzz_1e21_V_per_m2": -0.8, "asymmetry": 0.0, "Vzz_axis": "along c", "isotope": "23Na", "quadrupole_coupling_size_MHz": 2.01, "highest_NQR_line_MHz": 1.01}, "Ba": {"Vzz_1e21_V_per_m2": -7.38, "asymmetry": 0.52, "isotope": "137Ba", "quadrupole_coupling_size_MHz": 42.1, "highest_NQR_line_MHz": 22.0}, "Ta": {"Vzz_1e21_V_per_m2": -1.51, "asymmetry": 0.0, "isotope": "181Ta", "quadrupole_coupling_size_MHz": 116, "highest_NQR_line_MHz": 24.8}, "S": {"Vzz_1e21_V_per_m2": 2.62, "asymmetry": 0.39, "isotope": "33S", "quadrupole_coupling_size_MHz": 4.39, "highest_NQR_line_MHz": 2.25}}}, "structure": {"cell": {"a": 11.891, "c": 14.07}, "sites": [["Na", "6a", 0, 0, 0.25], ["Ba", "18e", 0.3702, 0, 0.25], ["Ta", "6b", 0, 0, 0], ["S", "36f", 0.0242, 0.1789, 0.397]], "relaxed_in": "r²SCAN+rVV10", "starting_structure": "a guess, made by putting other elements into another crystal's structure, and relaxing or resizing it with learned potentials"}, "ground_state": {"method": "r²SCAN+rVV10", "program": "dft", "energy_above_hull_meV_per_atom": 0, "magnetic_order": "none"}, "run_times": {"this_property": ["r²SCAN+rVV10 single point with electric field gradients (22 atoms, 80 k-points): 16 s on 16 vCPUs (Intel Xeon)."]}}